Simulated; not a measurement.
{"formula": "Na3Sc2PaSe6", "space_group": "C2/m", "property": "relaxed structure and formation energy", "method": {"name": "r²SCAN", "program": "dft", "known_error": "On compounds of Pa to Cm in our tests, with or without rVV10, it missed over 50 measured formation enthalpies by 0.07 to 0.08 eV per atom and 147 volumes by 2.2% on average. Its competing phases and elements may have used any of our builds. Put on one zero, their energies agreed within 0.13 meV per atom in nine of ten, but about one magnetic run in fifty ended in another state."}, "notes": ["A learned potential took the relaxation's first steps, and DFT finished it. No distortion of lower symmetry was looked for, except any that an order of spins or orbitals brings, so the crystal may be unstable against one.", "The values with spin–orbit coupling rest on a further run, with no atom moved and the spins started along c. All the others leave it out. With Pa to Cm we haven't tested the coupling's effect on the formation energy against measurement, and it can differ much between functionals and between programs.", "The hull is built from a list of measured and predicted phases of these elements, in the same method. Most of those were relaxed by a learned potential and then loosely by DFT, which in a few left the potential's cell as it was.", "In our tests the cohesive energies of 22 transition metals missed by 0.4 eV per atom on average, and a compound carries its elements' errors in proportion.", "In our tests the cohesive energies of Th to Cm missed by up to 1 eV per atom.", "The states at the Fermi level are averaged over about 0.1 eV.", "A label such as Na1 counts that element's sites, in the structure's order.", "Our list of phases has no other structure of this formula, so none was compared.", "Few compounds of Pa have been made, so a missing competing phase is likelier than usual.", "A partly filled 5f shell has several states in r²SCAN, and a calculation can end in one that is up to 0.1 eV per atom above the lowest, with another gap and another ranking of the magnetic orders.", "The moments on protactinium are the spins alone, without the orbital moment, which opposes the spin and is usually as large or larger. The real moments on protactinium, and their order, may be quite different, or they may vanish.", "Protactinium has no stable isotope, so this crystal is radioactive.", "r²SCAN puts the filled 5f levels of protactinium too high and the empty ones too low, which can close a gap.", "r²SCAN can give a metal moments that are too large, or that the real one lacks, and can choose the wrong order."], "values": {"formation_energy_eV_per_atom": -1.721, "energy_above_hull_meV_per_atom": 23, "cohesive_energy_eV_per_atom": 4.46, "band_gap_eV": 0.0, "states_at_fermi_level_per_eV_per_atom": 0.51, "unenhanced_sommerfeld_coefficient_mJ_per_K2_per_mol_of_atoms": 1.2, "density_g_per_cm3": 4.94, "volume_Å3_per_atom": 24.2, "magnetic_order": "antiferromagnetic", "kind_of_order_is_decided_in_this_method": true, "net_moment_μB_per_formula_unit": 0.0, "formation_energy_with_spin_orbit_eV_per_atom": -1.719, "band_gap_with_spin_orbit_eV": 0.0, "states_at_fermi_level_with_spin_orbit_per_eV_per_atom": 0.51, "dimensions_of_bonding": 3, "is_polar": false, "nearest_neighbours_Å": {"Sc–Se": 2.76, "Pa–Se": 2.87, "Na–Se": 2.93}, "neighbours": {"Na1": "6 Se (2 at 2.93 and 4 at 3.03 Å) [NaSe₆ octahedron, angles 83 to 97°]", "Na2": "6 Se (2 at 2.95, 2 at 3.01 and 2 at 3.03 Å) [NaSe₆ octahedron, angles 82 to 98°]", "Sc": "6 Se (2 at 2.76 and 4 at 2.77 Å) [ScSe₆ octahedron]", "Pa": "6 Se at 2.87 Å [PaSe₆ octahedron]", "Se1": "2 Sc at 2.77 Å, 1 Pa at 2.87 Å and 3 Na (1 at 2.93 and 2 at 3.01 Å)", "Se2": "2 Sc at 2.76 and 2.77 Å, 1 Pa at 2.87 Å and 3 Na (1 at 2.95 and 2 at 3.03 Å)"}, "shortest_distances_of_other_pairs_Å": {"Na–Na": 3.96}, "lowest_mixture_of_other_formulas": [{"formula": "NaScSe2", "space_group": "R-3m", "share_of_atoms": 0.667, "formation_energy_eV_per_atom": -1.843, "structure_is_by_analogy": true}, {"formula": "Na2PaSe3", "space_group": "C2/m", "share_of_atoms": 0.25, "formation_energy_eV_per_atom": -1.61, "structure_is_from": "OQMD"}, {"formula": "PaSe", "space_group": "C2/m", "share_of_atoms": 0.083, "formation_energy_eV_per_atom": -1.359, "structure_is_by_analogy": true}], "energy_above_that_mixture_meV_per_atom": 23}, "structure": {"cell": {"a": 6.947, "b": 12.033, "c": 7.326, "beta": 108.48}, "sites": [["Na", "2a", 0, 0, 0], ["Na", "4g", 0, 0.3356, 0], ["Sc", "4h", 0, 0.1673, 0.5], ["Pa", "2d", 0, 0.5, 0.5], ["Se", "4i", 0.2298, 0, 0.7266], ["Se", "8j", 0.2487, 0.3273, 0.7268]], "relaxed_in": "r²SCAN", "before_relaxation": {"source": "a calculated one from the Alexandria database", "space_group": "C2/m", "cell": {"a": 6.928, "b": 12.001, "c": 7.411, "beta": 108.19}, "sites": [["Na", "2a", 0, 0, 0], ["Na", "4g", 0, 0.3348, 0], ["Sc", "4h", 0, 0.1669, 0.5], ["Pa", "2d", 0, 0.5, 0.5], ["Se", "4i", 0.2325, 0, 0.7253], ["Se", "8j", 0.2465, 0.3287, 0.7254]]}}, "notes_on_the_results": {"notes": ["Through its 6 Se, each Na shares edges with 6 Na, 4 Sc and 2 Pa, and corners with 4 Sc and 2 Pa. Through its 6 Se, Sc shares edges with 6 Na, 3 Sc and 3 Pa, and corners with 6 Na. Through its 6 Se, Pa shares edges with 6 Na and 6 Sc, and corners with 6 Na.", "The formation energy is relative to bcc Na, hcp Sc (ferromagnetic in r²SCAN, unlike the real metal; the moments lower that metal by about 40 meV per Sc atom), tetragonal Pa and trigonal Se."]}, "run_times": {"relaxation_and_ground_state": ["The learned potential PET-MAD, first guess at the structure, which DFT may not use (12 atoms): 11 s on 4 vCPUs (Intel Xeon).", "r²SCAN single point (12 atoms, 36 k-points, spin-polarised): 28 s on 4 vCPUs (Intel Xeon).", "r²SCAN single point, 13 runs: from 6 s (12 atoms, 180 k-points, light settings) to 82 s (48 atoms, 48 k-points, spin-polarised, light settings) on 16 vCPUs (Intel Xeon), summing to 6.6 min.", "r²SCAN relaxation (12 atoms, 180 k-points, spin-polarised, 5 steps): 35 s on 16 vCPUs (Intel Xeon).", "r²SCAN single point with band energies (24 atoms, 144 k-points, bands at 117 k-points, spin-polarised): 74 s on 16 vCPUs (AMD EPYC).", "r²SCAN single point with density of states (24 atoms, 45 k-points, 360-point k-mesh for the density of states, spin-polarised): 80 s on 16 vCPUs (Intel Xeon).", "r²SCAN+SOC single point with density of states (24 atoms, 45 k-points, 360-point k-mesh for the density of states): 5.4 min on 16 vCPUs (Intel Xeon).", "Together these used 4.1 vCPU-hours."]}}